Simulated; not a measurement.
{"formula": "Mg9Ni4In11", "space_group": "Cmmm", "property": "orbital make-up of the electronic states", "method": {"name": "r²SCAN, with Löwdin's projections of the states", "program": "our DFT code", "known_error": "In our tests on 61 crystals, our DFT code and VASP agreed within 0.05 eV on a centre and 1 point on a share nine times in ten, but another choice of orbitals often changes a share by 10 to 60% of itself, and typically moves a centre by 0.1 eV, or by 0.3 for an early metal's d and 0.7 for a metal's p."}, "notes": ["Our DFT code projects the states on free atoms' orbitals, made orthogonal by Löwdin's method, and our own script averages over energy, so counts and shares are approximate.", "A shell's centre is the mean energy of the middle 80% of its filled states, over all its element's atoms, and its marks are the means around their 10% and 90% points. Its count includes its share of the bonds, so a formally empty shell has one too.", "Energies are from the Fermi level, and states are counted down to −12 eV, or −17 for In 5s and In 5p. A shell may have gaps between its marks, so its centre is a mean and needn't be a level. Weight in a distant band can pull a mark far out, and the centre too.", "Densities of states are of both spins, and are converged to about 5%, except beside narrow peaks and in dips. Those at the Fermi level are averaged over about 0.1 eV, so beside a steep edge they take in its tail.", "The rest of the states lies in shells that aren't named, such as most elements' outer s, or in no orbital, as between the atoms. Most metals' empty p shells aren't projected on, so their neighbours' counts and shares take in part of that weight.", "These states are calculated without spin–orbit coupling, which would split In 5p."], "values": {"filled_shells": {"Ni 3d": {"electrons_per_atom": 9.0, "centre_eV": -1.89, "lower_mark_eV": -2.9, "upper_mark_eV": -1.0}, "In 5s": {"electrons_per_atom": 1.4, "centre_eV": -5.86, "lower_mark_eV": -8.8, "upper_mark_eV": -1.7}, "In 5p": {"electrons_per_atom": 2.7, "centre_eV": -3.36, "lower_mark_eV": -7.1, "upper_mark_eV": -0.8}}, "states_at_the_fermi_level_per_eV_per_atom": 0.37, "mean_states_per_eV_per_atom_in_ranges_from_the_fermi_level": {"−1.5 to 0 eV": 0.45, "−0.3 to 0 eV": 0.33, "0 to 0.3 eV": 0.38, "0 to 1.5 eV": 0.41}, "shares_at_the_fermi_level_percent": {"In 5p": 39, "Ni 3d": 21, "In 5s": 16, "the rest": 23}, "states_at_the_fermi_level_per_eV_per_atom_of_its_element": {"Ni 3d": 0.47, "In 5s": 0.13, "In 5p": 0.32}}, "structure": {"cell": {"a": 13.886, "b": 20.436, "c": 3.346}, "sites": [["Mg", "2a", 0, 0, 0], ["Mg", "8p", 0.1059, 0.2371, 0], ["Mg", "8p", 0.1509, 0.4263, 0], ["Ni", "8p", 0.1502, 0.1022, 0], ["In", "2c", 0.5, 0, 0.5], ["In", "4h", 0.1851, 0, 0.5], ["In", "4j", 0, 0.126, 0.5], ["In", "4j", 0, 0.342, 0.5], ["In", "8q", 0.2446, 0.3263, 0.5]], "relaxed_in": "r²SCAN", "starting_structure": "a calculated one from the Alexandria database"}, "ground_state": {"method": "r²SCAN", "program": "our DFT code", "energy_above_hull_meV_per_atom": 61, "magnetic_order": "none"}, "notes_on_the_results": {"notes": ["Within 1.5 eV of the Fermi level the density of states, per eV and atom and averaged over about 0.1 eV, is highest (0.85) at the lower end of that range. Within 1.5 eV of the Fermi level it is lowest (0.31) at −0.25 eV."]}, "run_times": {"this_property": ["Our DFT code, r²SCAN single point with density of states (24 atoms, 99 k-points, 720-point k-mesh for the density of states): 3.0 min on 16 vCPUs (Intel Xeon)."]}}